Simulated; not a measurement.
{"formula": "BaSrAl2Ge2", "space_group": "P-3m1", "property": "relaxed structure and formation energy", "method": {"name": "r²SCAN", "program": "dft", "known_error": "On alloys and other crystals with few anions or none in our tests, it missed measured formation enthalpies by 0.05 eV per atom and volumes by 1.5% on average. Its competing phases and elements may have used one too. Put on one zero, their energies agreed within 0.13 meV per atom in nine of ten, but about one magnetic run in fifty ended in another state."}, "notes": ["A learned potential took the relaxation's first steps, and DFT finished it. No distortion of lower symmetry was looked for, except any that an order of spins or orbitals brings, so the crystal may be unstable against one.", "The hull is built from a list of measured and predicted phases of these elements, in the same method. Most of those were relaxed by a learned potential and then loosely by DFT, which in a few left the potential's cell as it was.", "The states at the Fermi level are averaged over about 0.1 eV.", "The formation energy is relative to bcc Ba, fcc Sr (ferromagnetic in r²SCAN, unlike the real metal; the moments lower that metal by about 8 meV per Sr atom), fcc Al and diamond Ge.", "Our list of phases has no other structure of this formula, so none was compared."], "values": {"formation_energy_eV_per_atom": -0.563, "energy_above_hull_meV_per_atom": 3, "cohesive_energy_eV_per_atom": 3.69, "band_gap_eV": 0.0, "states_at_fermi_level_per_eV_per_atom": 0.43, "unenhanced_sommerfeld_coefficient_mJ_per_K2_per_mol_of_atoms": 1.01, "density_g_per_cm3": 4.35, "volume_Å3_per_atom": 26.98, "magnetic_order": "none", "dimensions_of_bonding": 3, "is_polar": false, "nearest_neighbours_Å": {"Al–Ge": 2.49, "Sr–Ge": 3.39, "Ba–Al": 3.55}, "neighbours": {"Ba": "6 Al at 3.55 Å, 6 Ge at 3.70 Å and 6 Ba at 4.30 Å", "Sr": "6 Ge at 3.39 Å and 6 Al at 3.53 Å", "Al": "3 Ge at 2.49 Å, 3 Sr at 3.53 Å and 3 Ba at 3.55 Å", "Ge": "3 Al at 2.49 Å, 3 Sr at 3.39 Å and 3 Ba at 3.70 Å"}, "lowest_mixture_of_other_formulas": [{"formula": "BaAlGe", "space_group": "P6_3/mmc", "share_of_atoms": 0.5, "formation_energy_eV_per_atom": -0.574, "structure_is_by_analogy": true}, {"formula": "SrAlGe", "space_group": "P6_3/mmc", "share_of_atoms": 0.5, "formation_energy_eV_per_atom": -0.559, "structure_is_by_analogy": true}], "energy_above_that_mixture_meV_per_atom": 3}, "structure": {"cell": {"a": 4.305, "c": 10.084}, "sites": [["Ba", "1a", 0, 0, 0], ["Sr", "1b", 0, 0, 0.5], ["Al", "2d", "1/3", "2/3", 0.2514], ["Ge", "2d", "1/3", "2/3", 0.7286]], "relaxed_in": "r²SCAN", "before_relaxation": {"source": "a calculated one from the Alexandria database", "space_group": "P-3m1", "cell": {"a": 4.34, "c": 10.02}, "sites": [["Ba", "1a", 0, 0, 0], ["Sr", "1b", 0, 0, 0.5], ["Al", "2d", "1/3", "2/3", 0.2501], ["Ge", "2d", "1/3", "2/3", 0.7269]]}}, "notes_on_the_results": {"notes": ["No moments survive from a start with parallel spins."]}, "run_times": {"relaxation_and_ground_state": ["The learned potential PET-MAD, first guess at the structure, which DFT may not use (6 atoms): 11 s on 4 vCPUs (AMD EPYC).", "r²SCAN single point, 4 runs (6 atoms): from 6 s (243 k-points, light settings) to 10 s (576 k-points) on 4 vCPUs (AMD EPYC), summing to 34 s.", "r²SCAN relaxation (6 atoms, 243 k-points, 4 steps): 11 s on 4 vCPUs (AMD EPYC).", "r²SCAN single point with band energies (6 atoms, 324 k-points, bands at 191 k-points): 15 s on 4 vCPUs (AMD EPYC).", "Together these used 4.7 vCPU-minutes."]}}